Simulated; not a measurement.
{"formula": "Lu3B5O12", "space_group": "Pmna", "property": "point defect", "of": {"defect": "Mg on Lu's site", "site": ["Lu", "8i", 0.1354, 0.0028, 0.3064]}, "method": {"name": "r²SCAN supercell at one k-point, searched from several starting structures in PBEsol, relaxed in VASP, given its energies by single points in our DFT code, corrected for its size, and set against HSE06's band edges", "program": "VASP 6.6.1 for the supercells' structures, with our DFT code for their energies, our DFT code for the band edges and the permittivity, and pydefect 0.10.1 for the correction", "known_error": "Twenty-four acceptors' levels were 0.26 eV from measured ones on average, and mostly too deep, and localised holes were up to 0.8 eV too deep; formation energies were 0.5 eV off for Schottky and Frenkel pairs, nearly all in halides, and a like calculation of neutral oxygen vacancies was 0.8 eV off. All those tests but the oxygen vacancies' had VASP's energies for the supercells, and not our DFT code's. The cells weren't relaxed again in our DFT code, which would usually change the energies only slightly. A capture's relaxation and emission peak are more sensitive to that."}, "notes": ["The remaining notes are on the crystal's structure and ground state.", "The measured crystal that matches it was made under high pressure, and may be only metastable at normal pressure.", "The gap in r²SCAN is typically 20 to 30% too narrow, by our tests."], "caution": "Some of these results are doubtful; see the notes after them.", "values": {"host_band_gap_eV": 7.17, "stable_charges": [0, -1], "further_charges_may_be_stable": true, "transition_levels": [{"charges": "0/-1", "above_valence_band_eV": 1.36, "below_conduction_band_eV": 5.81, "kind": "hole localised at the defect"}], "formation_energy_with_fermi_level_at_valence_band_top_eV": {"0": 1.46, "-1": 2.82}, "formation_energy_with_fermi_level_in_mid_gap_eV": -0.76, "growth_for_these_energies": {"favours_the_defect": "most", "chemical_potentials_from_elements_at_0_K_eV": {"Mg": -5.4, "Lu": -8.54}, "in_equilibrium_with": ["O₂ gas at 1000 K and 1 bar", "solid LuB₃O₆ from the Materials Project", "solid Lu₂MgB₄O₁₀ (structure by analogy)"]}, "unpaired_electrons": {"0": 1, "-1": 0}, "capture_of_a_carrier": {"charge_before": 0, "captures": "electron", "zero_phonon_line_eV": 5.81, "relaxation_energy_eV": 1.34, "mean_phonon_energy_meV": 92, "huang_rhys_factor": 14.6, "classical_barrier_to_nonradiative_capture_eV": 3.71, "emission_peak_if_radiative_eV": 4.46, "emission_width_at_300_K_eV": 0.85}}, "structure": {"cell": {"a": 12.728, "b": 4.573, "c": 12.424}, "sites": [["Lu", "4e", 0.1322, 0, 0], ["Lu", "8i", 0.1354, 0.0028, 0.3064], ["B", "4f", 0.3384, 0.5, 0], ["B", "4h", 0, 0.4575, 0.3736], ["B", "4h", 0, 0.4628, 0.1492], ["B", "8i", 0.2019, 0.4677, 0.8491], ["O", "4g", 0.25, 0.66, 0.25], ["O", "4h", 0, 0.2394, 0.6398], ["O", "4h", 0, 0.242, 0.0697], ["O", "4h", 0, 0.3043, 0.2613], ["O", "8i", 0.0949, 0.3396, 0.855], ["O", "8i", 0.0959, 0.335, 0.4257], ["O", "8i", 0.2041, 0.2215, 0.1517], ["O", "8i", 0.2331, 0.3087, 0.5644]], "relaxed_in": "r²SCAN", "starting_structure": "a measured one from the Crystallography Open Database"}, "ground_state": {"method": "r²SCAN", "program": "our DFT code", "energy_above_hull_meV_per_atom": 0, "magnetic_order": "none"}, "notes_on_the_results": {"notes": ["Charges from +1 to −1 were calculated, in a supercell of 160 atoms whose images lie 9.1 Å apart. There, at one mean-value k-point, away from Γ, VASP relaxed ten defect structures with PBEsol, and then, with r²SCAN, the best at each charge that the defect held. A relaxation stops, often at its first step in the second functional, once it is predicted to gain under 4 meV more in the first or 8 meV in the second, and that gain is counted. One that runs out of steps may have up to 50 meV left. The size correction (after Kumagai and Oba) uses a static permittivity of 9.6 to 10.1 by axis. Of two sites it is on the one that is lowest at a charge of −1, by 0.77 eV in PBEsol. Its other charges were started only there, and on another site its levels may differ.", "Aligned by the mean electrostatic potential, HSE06's valence-band top lies 0.87 eV below r²SCAN's, and its conduction-band bottom 0.42 eV above r²SCAN's, whose gap is 5.88 eV with the supercell's settings. Unless it is said below, a deep level stays put while those edges move, so its depth changes by that edge's shift.", "The formation energies and levels are from single points in our DFT code with r²SCAN, at the same k-point, on the structures that VASP relaxed: the perfect cell's and the defect's at charges of +1 and −1, and also as the trapped hole distorts it. The elements' energies are our DFT code's too, as the chemical potentials are. The structures, the spins, the orbitals that decide which states count and the relaxation that follows a capture are VASP's. So are r²SCAN's own gap and band edges above, and the energy by which the perfect crystal traps a carrier, which therefore compares only roughly with the energies here.", "At the level (0/−1) the hole is localised on a single O (one with 1 B, 1 Lu and 1 Mg neighbours). Its energy is taken from the orbital that it empties, in the distorted cell with that orbital filled, since r²SCAN would spread it out, and moves with the valence-band top from r²SCAN to HSE06. It isn't known whether the defect can turn positive, since no starting structure put a second hole into the first one's distortion.", "At a charge of −1, it has 7 O at 2.04 to 2.52 Å, where Lu had 8 O at 2.16 to 2.60 Å (of which 1 O is now 2.87 Å away). At a charge of 0 the defect has the localised hole. 78% of its orbital is on one O, with 10% on another O nearby. The first O's bond to B, of 1.38 Å, lengthens by 0.08 Å, its bond to Mg, of 2.04 Å, lengthens by 0.18 Å, and its bond to Lu, of 2.14 Å, lengthens by 0.19 Å.", "At a charge of 0 the defect can capture an electron from the conduction-band bottom, which frees 5.81 eV. The atoms then move, by 2.5 amu^½ Å in mass-weighted distance, and give 1.34 eV to phonons, so the emission peaks at 4.46 eV. Of that relaxation, 0.32 eV is the correction for the cell's size, mostly for the ions' polarisation beyond it. The motion and its forces are only those within the cell. By the forces that set off that motion, the phonons' mean energy is 92 meV, and so the Huang–Rhys factor is 15. That makes the band 0.83 eV wide at half its height in the cold, and 0.85 eV at 300 K. The two states' parabolas cross 3.7 eV up, which is the classical barrier to capture without light. Any error in HSE06's gap passes into these energies. Stiff modes rule the phonons' mean energy, so the Huang–Rhys factor is a lower bound. The electron is taken from its band's edge, though by this method it first traps itself in this crystal, by 0.30 eV, which would lower the zero-phonon line by as much. In our tests in GaN, this method's emission peaks were 0.15 to 0.9 eV too low.", "By this method a hole also traps itself in the perfect crystal, by 0.96 eV, so no more than the rest of its depth binds it to the defect.", "With the Fermi level at the valence-band top, the formation energy is 3.19 eV at a charge of +1. By these runs that charge is never stable, and in a larger cell the defect may not keep it.", "O₂ is taken as no richer than at 1000 K and 1 bar, and all else is at 0 K. With the Fermi level less than 4.35 eV below the conduction-band bottom its energy is below zero, so it would form until it had pushed the Fermi level back.", "Only the nearest neighbours are listed, so longer bonds may be left out. HSE06 often makes so wide a gap too narrow, by a few tenths of an eV or, in the widest, by over 2 eV, so levels may lie further from one edge or both than is given, and one just inside the true gap may be missed. The edges' error also passes into the formation energies of charged states, and of those with a shallow or localised carrier."]}, "run_times": {"this_property": ["Our DFT code, r²SCAN single point (80 atoms, 12 k-points): 9 s on 16 vCPUs (AMD EPYC).", "Our DFT code, HSE06 single point with band energies (80 atoms, 8 k-points, bands at 2 k-points): 5.3 min on 32 vCPUs (Intel Xeon).", "Our DFT code, r²SCAN single point with band energies (80 atoms, 32 k-points, bands at 4 k-points): 22 s on 16 vCPUs (AMD EPYC).", "Our DFT code, r²SCAN DFPT Γ-point phonons, permittivity and Born charges with their ground state (80 atoms, 12 k-points, further k-points of its own for the field's response): 4.2 min on 16 vCPUs (AMD EPYC).", "pydefect, finite-size charge corrections, 21 runs: 2 to 14 s each on 4 vCPUs, summing to 91 s.", "Our DFT code, r²SCAN single point, 4 runs (160 atoms, 1 k-point): from 2.2 min (charged cell) to 2.9 min on 4 vCPUs (Intel Xeon), summing to 11 min.", "Our DFT code, r²SCAN single point with band energies (80 atoms, 32 k-points, bands at 12 k-points): 5.2 min on 4 vCPUs (Intel Xeon).", "Its runs, timed or not, include those on the perfect crystal, and any on an element, but not those behind its hull of competing phases."]}}